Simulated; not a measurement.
{"formula": "Rb3Ca2PaO6", "space_group": "C2/m", "property": "Bader charges", "method": {"name": "r²SCAN, with Bader's analysis of the density", "program": "our DFT code", "known_error": "In our tests on over 100 crystals, our DFT code's and VASP's mean charges of an element differed by 0.01 e in the median, and by about 0.3 e at most, in perchlorates, where our DFT code's match a calculation with all the electrons."}, "notes": ["A Bader charge is not an oxidation state: in a salt it's usually smaller, and in an alloy it also counts how the atoms share the space.", "Our own script averages the atoms' charges, and gives any maximum of the density on a bond between two like atoms of a non-metal or metalloid to those atoms.", "The values leave out spin–orbit coupling.", "The remaining notes are on the crystal's structure and ground state.", "Few compounds of Pa have been made, so a missing competing phase is likelier than usual.", "Where empty 5f levels set the gap, that in r²SCAN can be far narrower than a hybrid functional's, and we haven't tested it against measurement.", "With spin–orbit coupling a gap in r²SCAN is usually too narrow, so it needn't be nearer the real one than the gap without."], "values": {"mean_charges_e": {"Rb": 0.81, "Ca": 1.56, "Pa": 2.83, "O": -1.4}, "mean_basin_volumes_Å3": {"Rb": 23.4, "Ca": 12.3, "Pa": 16.0, "O": 16.4}}, "structure": {"cell": {"a": 6.106, "b": 10.573, "c": 6.795, "beta": 107.31}, "sites": [["Rb", "2a", 0, 0, 0], ["Rb", "4g", 0, 0.3267, 0], ["Ca", "4h", 0, 0.1664, 0.5], ["Pa", "2d", 0, 0.5, 0.5], ["O", "4i", 0.2529, 0, 0.6807], ["O", "8j", 0.2134, 0.3462, 0.6782]], "relaxed_in": "r²SCAN", "starting_structure": "a calculated one from the Alexandria database"}, "ground_state": {"method": "r²SCAN", "program": "our DFT code", "energy_above_hull_meV_per_atom": 0, "magnetic_order": "none"}, "run_times": {"this_property": ["Our DFT code, r²SCAN single point with Bader charges (12 atoms, 180 k-points): 33 s on 4 vCPUs (Intel Xeon)."]}}